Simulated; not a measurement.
{"material": "amorphous As₅Te₅₀S₄₅", "nominal_atomic_percent": {"As": 5.0, "S": 45.0, "Te": 50.0}, "how_its_cells_were_made": "A learned potential (a NEP) cooled 6 melts of about 100 atoms (starting temperature 1200 K) at 0.7 K/ps, under 0.3 GPa, and another, PET-MAD, annealed them. VASP, in r²SCAN+rVV10 without spin, then relaxed each glass's atoms and volume at 0 K. The melts were cooled under a load, which was chosen to bring six trial glasses near their measured densities. So fast a quench leaves more disorder than a real glass has, and the composition may really crystallise or unmix.", "cell": "Number 6 of 6. One cell's values scatter about the glass's.", "atoms_in_the_cell": {"As": 6, "S": 45, "Te": 50}, "structure": {"method": "A learned potential's quench, last relaxed in r²SCAN+rVV10 by our DFT code.", "cubic_cell_side_angstrom": 14.692, "positions_angstrom": {"As": [[13.4, 7.61, 14.24], [5.12, 0.44, 1.21], [0.34, 5.21, 4.69], [10.65, 9.64, 0.79], [9.08, 11.68, 10.74], [2.62, 2.86, 3.17]], "S": [[4.21, 3.83, 12.55], [10.46, 8.0, 9.06], [11.18, 13.97, 9.04], [0.95, 1.53, 6.72], [9.37, 10.23, 12.45], [12.7, 7.66, 4.96], [14.01, 8.33, 9.57], [9.72, 5.35, 11.06], [2.3, 8.79, 12.72], [3.57, 7.65, 8.69], [9.54, 0.41, 8.64], [0.19, 13.36, 4.54], [7.4, 12.82, 11.84], [6.94, 13.63, 0.84], [2.85, 2.4, 1.03], [9.37, 7.37, 7.47], [11.53, 13.1, 12.6], [13.86, 5.59, 0.38], [12.87, 11.65, 12.11], [7.85, 2.84, 13.67], [4.73, 0.12, 3.39], [13.0, 4.18, 4.31], [11.53, 7.36, 13.0], [2.39, 13.1, 1.95], [6.4, 5.95, 0.22], [11.14, 2.38, 0.81], [5.63, 5.17, 3.71], [11.63, 11.64, 0.85], [0.02, 4.47, 10.3], [0.81, 1.58, 3.48], [10.01, 3.43, 2.11], [8.53, 0.06, 1.43], [4.42, 4.71, 10.68], [4.5, 4.37, 7.31], [4.16, 0.8, 7.06], [9.52, 9.47, 2.74], [8.03, 10.42, 9.24], [14.35, 7.22, 3.83], [12.35, 8.26, 1.54], [1.56, 4.96, 2.83], [14.07, 12.33, 7.93], [3.71, 13.4, 0.44], [8.53, 0.89, 10.43], [6.94, 14.3, 10.49], [6.08, 10.46, 14.03]], "Te": [[7.24, 6.11, 8.11], [4.25, 1.37, 12.18], [12.98, 0.84, 9.56], [10.12, 0.23, 5.08], [4.13, 7.39, 0.99], [10.88, 5.85, 1.92], [6.09, 9.58, 1.6], [13.32, 0.9, 6.43], [8.14, 3.51, 8.1], [0.28, 1.19, 1.12], [4.25, 7.48, 12.93], [6.0, 13.21, 6.74], [13.22, 9.77, 6.14], [3.7, 11.98, 3.69], [0.99, 12.06, 6.29], [12.67, 0.63, 12.47], [2.23, 14.38, 7.88], [2.2, 9.58, 3.67], [10.59, 12.21, 4.46], [14.67, 11.82, 13.72], [0.63, 8.73, 7.57], [7.34, 14.34, 4.42], [12.54, 3.58, 6.59], [1.95, 9.22, 0.8], [5.01, 9.26, 7.26], [12.45, 6.52, 9.26], [4.87, 8.08, 4.8], [7.32, 6.5, 4.98], [13.05, 3.81, 11.96], [0.93, 6.44, 11.63], [13.0, 12.1, 2.92], [1.25, 13.3, 11.67], [3.98, 12.69, 11.69], [2.62, 5.92, 7.39], [8.21, 7.62, 1.57], [7.27, 8.98, 12.56], [9.6, 11.04, 7.4], [7.27, 4.89, 10.95], [9.34, 1.15, 14.02], [1.33, 5.01, 13.95], [7.46, 11.04, 5.69], [4.27, 2.66, 9.06], [1.42, 1.31, 12.4], [11.01, 3.39, 10.09], [4.01, 11.86, 9.05], [8.99, 3.33, 5.41], [6.52, 4.05, 1.76], [6.55, 2.32, 4.5], [12.45, 0.16, 1.9], [10.19, 5.48, 13.75]]}}, "density": {"method": "The volume that VASP's r²SCAN+rVV10 gave after the learned potential's quench.", "known_error": "It was about 4% under the measured density in 32 chalcogenide glasses and films.", "g_per_cm3": 4.33}, "thermal_conductivity": {"method": "Calculated by the harmonic theory of Allen and Feldman, in r²SCAN+rVV10 without spin, by our plane-wave PAW DFT code. That relaxed the cell's atoms again at its volume, to 0.003 eV/Å, and found its force constants by perturbation theory, at 300 eV and Γ. They were interpolated to 4×4×4 wavevectors, with the long-ranged forces of the Born charges. A mode's diffusivity sums its couplings to the others by the heat flux, and we gave that sum's delta function a Gaussian's standard deviation of 0.37 meV, which is four spacings of the lower half of the modes. The modes have Bose–Einstein statistics, and the structure is frozen at every temperature. Anharmonicity, the long free paths of sound waves, any electrons' heat and a film's interfaces are left out.", "known_error": "It usually reads low, and it failed its check on changes. For about 35 chalcogenide glasses and films at room temperature, it gave a median of about 0.75 of the measured value, and 0.6 to 1.15 for eight in ten. Most bulk selenides read about 0.7, as did Ge₂Sb₂Te₅, the best-measured film, while one laboratory's films and two Te-rich glasses mostly read high. It followed the changes among bulk Ge–Ga–Se glasses, but among like tellurides it did worse than assuming none. Other temperatures are unchecked, and many such glasses soften or crystallise below 600 K.", "at_300_k_w_per_m_k": 0.142, "along_x_y_and_z_at_300_k_w_per_m_k": [0.144, 0.152, 0.129], "by_temperature_w_per_m_k": {"100 K": 0.13, "150 K": 0.137, "200 K": 0.14, "250 K": 0.141, "300 K": 0.142, "400 K": 0.142, "500 K": 0.143, "600 K": 0.143}, "notes_on_the_results": {"cautions": ["It had an imaginary mode of 6.4 cm⁻¹ at Γ, and was pushed along that and relaxed again."]}}, "dielectric_response": {"method": "Perturbation theory in r²SCAN+rVV10 by our DFT code, on one shifted k-point, with the ions' part from the harmonic modes at Γ. One soft mode can dominate that part in a cell.", "known_error": "These weren't checked against measurements, and defect levels in a quenched cell's gap can inflate them. In 99 chalcogenide cells the electronic constant was a median 6% above that of a method in VASP, and the static one 9%. In this cell, the program warned that the k-points may be too few for this response.", "electronic_dielectric_constant": 12.1, "static_dielectric_constant": 56.2, "mean_born_charges_e": {"As": 2.04, "S": -1.31, "Te": 0.93}}, "run_times": ["r²SCAN+rVV10 relaxation, perturbation theory with a field and Allen–Feldman sums in our DFT code (101 atoms): 1,758 s on 16 vCPUs (AMD EPYC)."]}